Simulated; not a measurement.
{"formula": "VCoSi", "space_group": "Pnma", "property": "vacancy", "of": {"defect": "Si vacancy", "charge": 0}, "method": {"name": "r²SCAN supercell, relaxed in a fixed cell", "program": "dft", "known_error": "In 25 pure metals the vacancy's energy was 0.3 eV from the measured one on average and up to 1.1 eV off, and five vacancies other than O's in compounds with a gap were 0.2 to 1.1 eV too low; no alloy or metallic compound was checked, and of magnetic compounds only two oxides, whose O vacancies were 0.3 and 0.9 eV too high."}, "notes": ["It is in an antiferromagnetic supercell of 96 atoms that repeats every 11.5 Å.", "In the compound the chemical potential of Si is at most its element's, and wherever it is lower, the vacancy costs less by as much.", "Only the neutral defect was calculated, though in a crystal with a gap a charged one may cost less.", "The remaining notes are on the crystal's structure and ground state.", "r²SCAN can choose the wrong magnetic order, or give one to a crystal that really has none."], "caution": "The crystal's structure or ground state is in some doubt; see the notes after the results.", "values": {"formation_energy_with_its_atom_put_in_its_element_eV": 4.1, "the_same_with_no_atom_moved_eV": 4.58, "element_as": "Si (space group Fd-3m)", "change_of_net_moment_muB": 0.2}, "structure": {"cell": {"a": 5.911, "b": 3.584, "c": 6.75}, "sites": [["V", "4c", 0.022, 0.25, 0.184], ["Co", "4c", 0.143, 0.25, 0.5623], ["Si", "4c", 0.2673, 0.25, 0.8811]], "relaxed_in": "r²SCAN", "starting_structure": "a measured one from the Crystallography Open Database"}, "ground_state": {"method": "r²SCAN", "program": "dft", "energy_above_hull_meV_per_atom": 0, "magnetic_order": "antiferromagnetic"}, "notes_on_the_results": {"notes": ["Relaxing moves the nearest atoms: 4 Co by between 0.24 Å inwards and 0.02 Å outwards; 5 V by 0.12 Å inwards on average. The only distance that shortens by 0.4 Å or more, to under 3.6 Å, is Co–Co, from 3.58 to 3.08 Å.", "The crystal's gap in r²SCAN is 0.12 eV, and the vacancy leaves 1.0 empty states in it, about 0.1 eV above the valence band. Its filled levels lie in the valence band or near it, so any electrons that it frees lie that low, which doesn't rule out a deep donor.", "A learned potential (PET-OMat) gave DFT its first guess, and found no other low minimum by pushing the atoms around this vacancy.", "The remaining notes are on the crystal's structure and ground state.", "Calculated moments can open a gap as narrow as this crystal's in one that is really a metal, as r²SCAN's do in TaSe₂, though a real gap may also be wider."]}, "run_times": {"this_property": ["The learned potential PET-OMat, relaxations of a supercell with a vacancy (95 atoms, 1 defect position): 41 s on 16 vCPUs (AMD EPYC).", "r²SCAN relaxation in a fixed cell, 2 runs (2×2×2 k-mesh, spin-polarised): 98 s (96 atoms, 4 steps) and 2.8 min (95 atoms, 5 steps) on 16 vCPUs.", "r²SCAN single point, 4 runs (spin-polarised): from 20 s (12 atoms, 360 k-points) to 4.5 min (95 atoms, 45 k-points) on 16 vCPUs (AMD EPYC), summing to 7.6 min.", "r²SCAN single point (12 atoms, 64 k-points, spin-polarised): 16 s on 4 vCPUs (AMD EPYC).", "Together these used 3.4 vCPU-hours.", "Its runs, timed or not, include those on the perfect crystal, but not any shared ones behind its element's energy."]}}